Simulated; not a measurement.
{"formula": "Cs3MnF7", "space_group": "P4/mbm", "property": "refractive index and optical absorption", "method": {"name": "r²SCAN+U by independent particles, moved to HSE06's gap, without excitons, local fields, phonons or spin–orbit coupling", "program": "dft", "known_error": "We have no test on magnets, and in our tests on 54 other crystals with direct gaps over 1.2 eV, it missed the refractive index measured below the gap by 3% on average."}, "notes": ["In a magnet one shift for all transitions is crude, and those within an ion's own shell, which colour many such crystals, are missing.", "The onsets share the error of HSE06's gap. In our tests on 44 magnetic insulators of 3d metals, HSE06 missed the measured gap, mostly an edge of absorption, by 0.7 eV on average, and was usually too wide.", "The remaining notes are on the crystal's structure and ground state.", "In our tests on five chlorides and bromides, the gap in r²SCAN with a U was up to 1.5 eV too narrow. We have tested no fluoride, whose gap may be several eV too narrow.", "r²SCAN+U can choose the wrong magnetic order, or give one to a crystal that really has none."], "caution": "The crystal's structure or ground state is in some doubt; see the notes after the results.", "structure": {"cell": {"a": 8.337, "c": 6.24}, "sites": [["Cs", "2a", 0, 0, 0], ["Cs", "4h", 0.1914, 0.6914, 0.5], ["Mn", "2d", 0, 0.5, 0], ["F", "2b", 0, 0, 0.5], ["F", "4g", 0.1537, 0.6537, 0], ["F", "8k", 0.3919, 0.8919, 0.2072]], "relaxed_in": "r²SCAN+U (U = 1.7 eV on Mn)", "starting_structure": "a measured one from the Crystallography Open Database"}, "values": {"refractive_index_at_long_wavelengths": 1.57, "electronic_permittivity": 2.46, "refractive_index_at_589_nm": 1.59, "refractive_index_at_589_nm_by_polarisation": {"across c": 1.58, "along c": 1.59}, "birefringence_at_long_wavelengths": 0.004, "birefringence_at_589_nm": 0.005, "abbe_number": 49, "onset_of_direct_absorption_at_1_per_μm_eV": 5.6, "onset_above_band_gap_eV": 1.57, "onset_of_direct_absorption_at_10_per_μm_eV": 6.29, "direct_absorption_at_589_nm_per_μm": 0, "efficiency_of_an_ideal_solar_cell_0.5_μm_thick_by_direct_absorption_percent": 0.0}, "ground_state": {"method": "r²SCAN+U", "program": "dft", "energy_above_hull_meV_per_atom": 0, "magnetic_order": "ferromagnetic", "kind_of_order_is_decided_in_this_method": false}, "notes_on_the_results": {"notes": ["Every transition is moved up by 1.43 eV, which makes the least direct gap 4.04 eV, as in HSE06. That is also its band gap, to within 0.02 eV.", "The transition across r²SCAN+U's least direct gap, at Z, is forbidden or nearly so: its Kane energy 2|p|²/m is under 0.01 eV. The first transition at that point whose mean Kane energy is 1 eV or more lies 2.29 eV higher.", "Direct absorption that is under 1 per μm, but can still matter in a thick piece, begins at the least direct gap of 4.04 eV.", "The polarisations' onsets lie close together: their spread, from where one reaches 1 per μm to where all do, is 0.02 eV.", "Up to 11 eV, the mean ε₂, smoothed, has 5 peaks, of which the lowest in energy and the most prominent are 0.21 at 5.7 eV, 2.2 at 6.4 eV, 2.2 at 7.2 eV and 3.8 at 7.9 eV.", "The remaining notes are on the crystal's structure and ground state.", "The magnetic order is undecided, since the lowest states are too close to rank with confidence."]}, "run_times": {"this_property": ["HSE06 single point (22 atoms, 16 k-points, spin-polarised): 40 s on 16 vCPUs (AMD EPYC).", "r²SCAN+U single point with independent-particle optics, 2 runs (22 atoms, 128 k-points, spin-polarised): 45 s (1 k-point for the optics, 50 empty bands) and 13 min (94 empty bands) on 16 vCPUs (AMD EPYC).", "Together these used 3.8 vCPU-hours."]}}